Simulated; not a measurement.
{"formula": "Ir3Te8", "space_group": "R-3", "property": "orbital make-up of the electronic states", "method": {"name": "r²SCAN+rVV10, with Löwdin's projections of the states", "program": "our DFT code", "known_error": "In our tests on 61 crystals, our DFT code and VASP agreed within 0.05 eV on a centre and 1 point on a share nine times in ten, but another choice of orbitals often changes a share by 10 to 60% of itself, and typically moves a centre by 0.1 eV, or by 0.3 for an early metal's d and 0.7 for a metal's p."}, "notes": ["Our DFT code projects the states on free atoms' orbitals, made orthogonal by Löwdin's method, and our own script averages over energy, so counts and shares are approximate.", "A shell's centre is the mean energy of the middle 80% of its filled states, over all its element's atoms, and its marks are the means around their 10% and 90% points. Its count includes its share of the bonds, so a formally empty shell has one too.", "Energies are from the Fermi level, and states are counted down to −12 eV, or −17 for Te 5s and Te 5p. A shell may have gaps between its marks, so its centre is a mean and needn't be a level. Weight in a distant band can pull a mark far out, and the centre too.", "Densities of states are of both spins, and are converged to about 5%, except beside narrow peaks and in dips. Those at the Fermi level are averaged over about 0.1 eV, so beside a steep edge they take in its tail.", "The rest of the states lies in shells that aren't named, such as most elements' outer s, or in no orbital, as between the atoms. Most metals' empty p shells aren't projected on, so their neighbours' counts and shares take in part of that weight.", "These states are calculated without spin–orbit coupling, which would split Ir 5d and Te 5p."], "caution": "The crystal's structure or ground state is in some doubt; see the notes after the results.", "values": {"filled_shells": {"Ir 5d": {"electrons_per_atom": 8.0, "centre_eV": -3.56, "lower_mark_eV": -5.9, "upper_mark_eV": -1.8}, "Te 5s": {"electrons_per_atom": 1.9, "centre_eV": -12.31, "lower_mark_eV": -14.0, "upper_mark_eV": -7.3}, "Te 5p": {"electrons_per_atom": 4.0, "centre_eV": -4.25, "lower_mark_eV": -7.3, "upper_mark_eV": -1.4}}, "states_at_the_fermi_level_per_eV_per_atom": 0.31, "mean_states_per_eV_per_atom_in_ranges_from_the_fermi_level": {"−1.5 to 0 eV": 0.32, "−0.3 to 0 eV": 0.24, "0 to 0.3 eV": 0.47, "0 to 1.5 eV": 0.54}, "shares_at_the_fermi_level_percent": {"Te 5p": 52, "Ir 5d": 35, "Te 5s": 7, "the rest": 6}, "states_at_the_fermi_level_per_eV_per_atom_of_its_element": {"Ir 5d": 0.4, "Te 5s": 0.03, "Te 5p": 0.22}}, "structure": {"cell": {"a": 9.196, "c": 11.026}, "sites": [["Ir", "9d", 0.5, 0, 0.5], ["Te", "6c", 0, 0, 0.132], ["Te", "18f", 0.0019, 0.2516, 0.6214]], "relaxed_in": "r²SCAN+rVV10", "starting_structure": "a calculated one from the Materials Project"}, "ground_state": {"method": "r²SCAN+rVV10", "program": "our DFT code", "energy_above_hull_meV_per_atom": 1, "magnetic_order": "none"}, "notes_on_the_results": {"notes": ["Within 1.5 eV of the Fermi level the density of states, per eV and atom and averaged over about 0.1 eV, is highest (0.73) at +0.85 eV. Within 1.5 eV of the Fermi level it is lowest (0.025) at −0.60 eV.", "The remaining notes are on the crystal's structure and ground state.", "Learned potentials relaxed some other structures of this formula and put them higher, and DFT didn't calculate them, so one may still be lower."]}, "run_times": {"this_property": ["Our DFT code, r²SCAN+rVV10 single point with density of states (11 atoms, 6×6×6 k-mesh, 10×10×10 k-mesh for the density of states): 28 s on 16 vCPUs (Intel Xeon)."]}}